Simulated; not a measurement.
{"formula": "Ca2CrMoO6", "space_group": "P2_1/c", "property": "band gap", "method": {"name": "HSE06, without phonons or spin–orbit coupling", "program": "dft", "known_error": "In our tests on 44 magnetic insulators of 3d metals, HSE06 missed the measured gap, mostly an edge of absorption, by 0.7 eV on average, and was usually too wide."}, "notes": ["Those differ slightly, which adds to the error of any difference between the runs, and can by itself fail a check.", "An atomic sphere holds only a third to three quarters of a 4d or 5d ion's spin.", "Coordinates of k are in the reciprocal axes of the conventional cell.", "The remaining notes are on the crystal's structure and ground state.", "The gap in r²SCAN+U may be too narrow, but a U on Mo or W can also open a gap in a crystal that is really a metal.", "r²SCAN+U can choose the wrong magnetic order, or give one to a crystal that really has none."], "caution": "Some of these results are doubtful; see the notes after them.", "values": {"band_gap_eV": 1.31, "gap_type": "indirect", "valence_top_at": "zone-boundary point k = (0.5, 0.5, 0)", "conduction_bottom_at": "Γ", "least_direct_gap_eV": 1.35, "least_direct_gap_at": "zone-boundary point k = (0.5, 0.5, −0.5)", "sizes_of_the_largest_moments_within_atomic_spheres_μB": {"Cr": 2.38, "Mo": 0.49}}, "structure": {"cell": {"a": 5.396, "b": 5.543, "c": 9.267, "beta": 125.45}, "sites": [["Ca", "4e", 0.2342, 0.0482, 0.7493], ["Cr", "2a", 0, 0, 0], ["Mo", "2d", 0.5, 0, 0.5], ["O", "4e", 0.16, 0.2082, 0.4565], ["O", "4e", 0.2485, 0.7067, 0.4556], ["O", "4e", 0.3369, 0.0205, 0.2547]], "relaxed_in": "r²SCAN+U (U = 1 eV on Cr and 2.7 eV on Mo)", "starting_structure": "a calculated one from the Alexandria database"}, "ground_state": {"method": "r²SCAN+U", "program": "dft", "energy_above_hull_meV_per_atom": 4, "band_gap_eV": 0.92, "magnetic_order": "antiferromagnetic"}, "notes_on_the_results": {"notes": ["HSE06 can hold up moments and open a false gap in a compound of a 4d or 5d metal that is really a metal, as many ruthenates and molybdates are.", "The remaining notes are on the crystal's structure and ground state.", "Against the structure on which the magnetic orders were first compared, the change to the lowest one's structure strains the crystal by up to 2.0% and shifts atoms by up to 0.07 Å.", "The search for the ground state also went on from the structure and moments of another calculation of this crystal, which had ended lower than its usual starts, and whose times aren't counted here. That calculation began from its own structure, in space group P2_1/c, which may have been a measured one."]}, "run_times": {"this_property": ["HSE06 single point with band energies (20 atoms, 36 k-points, bands at 8 k-points, spin-polarised): 1.7 min on 16 vCPUs (Intel Xeon).", "PBEsol+U single point (20 atoms, 12 k-points, spin-polarised): 21 s on 4 vCPUs (Intel Xeon).", "PBEsol+U single point (20 atoms, 12 k-points, spin-polarised): 5 s on 16 vCPUs (Intel Xeon).", "PBEsol+U search for the lowest filling of the orbitals (20 atoms, 12 k-points, spin-polarised, light settings): 56 s on 4 vCPUs (Intel Xeon).", "HSE06 single point with band energies (20 atoms, 36 k-points, bands at 8 k-points, spin-polarised): 13 min on 16 vCPUs (Intel Xeon).", "Together these used 4.1 vCPU-hours."]}}